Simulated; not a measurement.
{"material": "amorphous SiO₂/largely crystalline HfO₂ with an oxide layer of 75% Ce and 25% Dy", "family": "dipole layers between amorphous silica and largely crystalline hafnia", "design": {"dopant": "Ce", "codopant": "Dy", "share": 25}, "added_cations_1e14_per_cm2": {"Ce": 5.44, "Dy": 1.81}, "method": "Learned potentials made this structure. NEP89 quenched the two films, and PET-MAD relaxed them, and then, with every mass set to 25 u, melted the middle of the stack at 5000 K, held it at 3200 K for 4.5 ps, cooled it to 1400 K in 9 ps and then to 100 K, and relaxed it. r²SCAN in our DFT code at 500 eV (PAW, Γ point, dipole correction) then relaxed it for up to 12 steps, towards 0.12 eV/Å. Atoms tagged 0 stayed where the potentials put them, and those tagged 2 moved as one body. The undoped stacks' and crystalline oxides' values were calculated beforehand in our DFT code, with the same PAW files. A threshold shift is the vacuum step of a blank, which is the same stack with a layer of HfO₂, less this stack's. The learned potential is poor for open 4f shells, so it melted Y in place of Dy, and only the DFT relaxation tells the two apart. There Dy is trivalent, with its 4f electrons held in the core, so their levels are left out of the gap.", "check_against_measurements": "This method missed its check: for six elements, differences between mean shifts were 0.32 V off, where 0.25 was allowed and predicting no change gives 0.44. That supports a large change's direction, and not its size. The other quantities are unchecked. No measured shift was compared for Ce. Measured with Dy alone, in other stacks: about −0.25 V from a 1 nm cap, of which an unknown share reached the interface (Van Elshocht et al., Journal of Vacuum Science and Technology B 27, 209, 2009).", "limits": "There is no silicon channel, gate metal or fixed charge, and the layer was put at the interface by hand. The potentials have no explicit long-range electrostatics. PET-MAD's energies favour large dipoles more than r²SCAN's do, so it probably exaggerates differences between layers. The slab's free faces can set its gap. The melt's height is fixed by an assumed volume for each oxide, which the added thickness mostly repeats.", "note": "This is one small glass. Its step scatters from glass to glass by 0.6 to 1.2 V, depending on the layer, so only the mean of many is a prediction. A state's shares are as our DFT code divides it among the atoms, and another division would give other shares.", "caution": "Some of these results are doubtful; see the notes after them.", "zero_of_the_shifts": "The blank only adds HfO₂ to HfO₂, which should shift nothing, yet its vacuum step lies 0.26 ± 0.05 V from that of the stack with no layer, for an unknown cause. So the zero of these shifts is unsure by about that much, and those from the blank were mostly more negative than the measured ones.", "threshold_shift_of_all_cells_V": {"mean": -0.391, "standard_error": 0.057, "cells": 126, "mean_from_the_stack_with_no_layer": -0.13}, "r2SCAN": {"vacuum_step_hafnia_less_silica_eV": -1.022, "slab_gap_eV": 1.007, "highest_filled_state_shares": {"O": 0.95, "Si": 0.0, "Hf": 0.05, "Ce": 0.0, "Dy": 0.0}, "lowest_empty_state_shares": {"O": 0.03, "Si": 0.0, "Hf": 0.0, "Ce": 0.97, "Dy": 0.0}, "threshold_shift_V": -0.268, "largest_force_left_eV_per_angstrom": 0.089, "dopants": {"Ce": {"effective_coordination_number": 5.02, "oxygen_bond_angstrom": 2.244, "share_of_its_oxygens_on_Si": 0.32, "share_of_its_oxygens_on_Hf": 0.64}, "Dy": {"effective_coordination_number": 5.54, "oxygen_bond_angstrom": 2.242, "share_of_its_oxygens_on_Si": 0.2, "share_of_its_oxygens_on_Hf": 0.5}}, "Si_O_Si_bridges": 42, "oxygens_on_one_Si": 12, "O_O_bonds": 0}, "structure_from_the_learned_potentials": {"cell_angstrom": [10.5, 10.5, 29.0], "elements": "O O O Si O Si Si Si Si O O O Si O O Si O O Si O Si O O Si O Si O Si O Si O O O O O Si O O Si O Si O O O O O O Si O O O O O O O Si O Si Si Si Si O Si O O O O O Si O O O O Hf O Hf Hf O O O O O O O O O Hf Hf O O O Hf O Hf O O O O Hf O Hf O O O Hf O Hf Hf O O O O Hf Hf Hf O Hf Hf O Hf O O O Hf Hf Hf O O O Hf O Hf O O O O O O O O Hf O O O O Ce O Ce Ce O O O O Ce O O Ce O O Dy Dy O O O Ce O O", "tags": "10100111100101111100001100001000111111010101001000010001111010110101010022122122122221112121112222212211211121221221111211112212122111212111122211111111111111111111111", "positions_angstrom": [[2.901, 5.23, 9.905], [8.64, 5.703, 7.337], [2.109, 9.776, 9.009], [5.654, 4.928, 6.527], [6.681, 10.021, 8.637], [5.378, 0.411, 8.51], [3.56, 4.753, 11.298], [4.44, 7.55, 11.51], [1.568, 4.8, 9.083], [6.353, 4.644, 7.974], [8.553, 8.902, 7.219], [9.828, 9.501, 14.028], [1.719, 0.686, 8.318], [8.295, 9.006, 12.102], [5.974, 8.095, 11.65], [10.102, 0.722, 10.243], [5.382, 1.374, 12.553], [1.217, 7.657, 15.096], [2.967, 1.622, 5.749], [2.766, 3.223, 5.438], [8.082, 9.222, 8.716], [2.188, 3.916, 7.807], [7.84, 7.932, 9.675], [9.926, 9.186, 12.429], [8.873, 7.211, 5.19], [7.969, 4.474, 8.184], [9.904, 9.843, 5.178], [2.728, 4.519, 6.392], [0.01, 10.461, 11.621], [0.227, 0.651, 5.719], [0.451, 7.987, 6.56], [4.494, 1.259, 5.256], [8.851, 3.898, 12.22], [9.274, 10.121, 9.374], [8.382, 4.414, 9.716], [3.312, 8.735, 8.716], [0.952, 1.399, 9.575], [3.42, 7.953, 12.688], [8.563, 2.838, 5.796], [4.936, 1.091, 9.91], [8.208, 5.837, 5.766], [9.094, 1.932, 10.508], [2.876, 1.287, 7.343], [6.701, 2.872, 10.887], [8.455, 3.114, 7.41], [5.592, 3.574, 5.662], [2.395, 4.75, 12.475], [9.53, 8.482, 6.006], [0.432, 0.506, 7.335], [6.58, 5.996, 5.719], [1.726, 0.815, 5.057], [3.889, 8.066, 10.064], [4.114, 5.325, 6.653], [0.811, 6.047, 8.346], [7.326, 1.817, 5.381], [7.525, 7.792, 11.271], [1.797, 0.47, 14.822], [5.291, 2.107, 11.152], [2.699, 1.669, 15.447], [1.43, 6.865, 7.094], [8.258, 3.243, 10.859], [1.761, 5.754, 5.943], [2.149, 4.553, 14.1], [0.538, 4.393, 10.255], [8.563, 4.352, 5.11], [3.106, 5.575, 14.911], [5.712, 1.647, 7.494], [4.388, 9.717, 7.998], [5.797, 2.002, 5.924], [8.992, 6.684, 14.45], [2.737, 7.598, 7.724], [9.898, 2.016, 5.415], [8.298, 3.053, 22.13], [9.772, 10.052, 23.514], [2.448, 3.023, 14.558], [9.774, 3.052, 23.514], [1.935, 8.302, 22.411], [7.041, 8.25, 16.579], [0.568, 4.8, 23.882], [3.048, 6.552, 22.127], [1.762, 1.174, 20.229], [5.769, 6.554, 21.933], [8.627, 1.303, 23.943], [3.376, 4.802, 23.941], [8.296, 6.555, 22.131], [4.43, 1.257, 20.105], [5.42, 3.049, 19.838], [3.343, 7.542, 14.648], [0.567, 8.303, 23.885], [0.544, 4.944, 14.211], [5.768, 10.052, 21.933], [5.627, 10.068, 19.856], [5.26, 8.081, 14.751], [0.342, 6.76, 19.807], [0.521, 3.051, 21.926], [5.816, 1.302, 23.89], [3.05, 3.052, 22.126], [8.627, 8.304, 23.943], [4.522, 3.051, 23.517], [1.955, 1.942, 16.9], [7.185, 1.303, 22.418], [3.374, 1.303, 23.94], [9.457, 0.896, 19.813], [1.54, 9.996, 18.174], [7.186, 4.803, 22.417], [3.202, 8.674, 16.382], [5.425, 6.523, 19.809], [0.378, 10.129, 19.89], [0.519, 10.051, 21.928], [6.708, 6.382, 18.244], [0.519, 6.553, 21.928], [8.628, 4.805, 23.942], [8.03, 8.005, 18.35], [7.183, 8.304, 22.42], [1.937, 4.8, 22.411], [9.59, 8.099, 16.731], [2.936, 8.33, 18.458], [2.93, 1.211, 18.658], [9.186, 6.16, 18.872], [4.519, 10.052, 23.518], [1.704, 8.324, 20.267], [3.985, 6.588, 18.184], [4.189, 10.127, 18.258], [7.902, 4.675, 18.344], [1.936, 1.303, 22.41], [9.772, 6.553, 23.514], [9.673, 8.544, 19.518], [5.816, 4.802, 23.887], [9.254, 3.134, 18.235], [4.519, 6.551, 23.517], [5.771, 3.051, 21.932], [8.142, 1.356, 18.522], [6.68, 2.953, 18.205], [6.95, 8.241, 20.182], [3.374, 8.302, 23.939], [4.41, 8.327, 19.952], [0.567, 1.303, 23.882], [3.842, 2.998, 18.378], [1.539, 5.088, 20.069], [8.326, 2.762, 14.888], [10.436, 6.337, 15.96], [3.047, 10.052, 22.127], [8.296, 10.053, 22.13], [5.815, 8.302, 23.892], [4.635, 5.918, 11.602], [10.075, 2.902, 16.252], [6.982, 10.098, 18.278], [10.282, 5.675, 11.876], [0.566, 9.665, 15.979], [8.718, 4.975, 16.386], [1.36, 6.965, 18.045], [5.99, 4.107, 14.275], [9.489, 0.845, 16.888], [7.679, 8.552, 14.633], [6.851, 10.445, 15.02], [6.971, 4.704, 20.236], [7.814, 4.781, 14.18], [8.083, 6.404, 11.847], [0.882, 4.666, 16.817], [5.254, 9.655, 16.346], [6.1, 1.904, 14.443], [0.123, 7.776, 11.995], [4.159, 3.278, 11.168], [6.907, 1.322, 20.272], [2.668, 4.862, 18.281], [4.379, 4.82, 20.034], [4.265, 1.245, 15.61]]}, "structure_after_r2SCAN": {"cell_angstrom": [10.5, 10.5, 29.0], "elements": "O O O Si O Si Si Si Si O O O Si O O Si O O Si O Si O O Si O Si O Si O Si O O O O O Si O O Si O Si O O O O O O Si O O O O O O O Si O Si Si Si Si O Si O O O O O Si O O O O Hf O Hf Hf O O O O O O O O O Hf Hf O O O Hf O Hf O O O O Hf O Hf O O O Hf O Hf Hf O O O O Hf Hf Hf O Hf Hf O Hf O O O Hf Hf Hf O O O Hf O Hf O O O O O O O O Hf O O O O Ce O Ce Ce O O O O Ce O O Ce O O Dy Dy O O O Ce O O", "tags": "10100111100101111100001100001000111111010101001000010001111010110101010022122122122221112121112222212211211121221221111211112212122111212111122211111111111111111111111", "positions_angstrom": [[2.916, 5.246, 9.892], [8.64, 5.703, 7.337], [2.142, 9.791, 9.008], [5.654, 4.928, 6.527], [6.681, 10.021, 8.637], [5.359, 0.37, 8.437], [3.729, 4.736, 11.179], [4.542, 7.517, 11.388], [1.572, 4.812, 9.089], [6.353, 4.644, 7.974], [8.553, 8.902, 7.219], [10.063, 9.132, 13.802], [1.719, 0.686, 8.318], [8.42, 9.069, 11.911], [6.01, 8.209, 11.542], [10.139, 0.738, 10.213], [5.348, 1.192, 12.385], [1.436, 7.03, 14.696], [2.967, 1.622, 5.749], [2.766, 3.223, 5.438], [8.082, 9.222, 8.716], [2.188, 3.916, 7.807], [7.873, 7.884, 9.615], [10.072, 9.082, 12.172], [8.873, 7.211, 5.19], [7.969, 4.474, 8.184], [9.904, 9.843, 5.178], [2.728, 4.519, 6.392], [0.161, 10.429, 11.528], [0.227, 0.651, 5.719], [0.451, 7.987, 6.56], [4.494, 1.259, 5.256], [8.7, 3.936, 12.219], [9.25, 10.163, 9.371], [8.378, 4.397, 9.72], [3.33, 8.745, 8.67], [0.964, 1.44, 9.543], [3.52, 7.735, 12.609], [8.563, 2.838, 5.796], [4.831, 1.011, 9.815], [8.208, 5.837, 5.766], [9.193, 1.954, 10.622], [2.876, 1.287, 7.343], [6.736, 2.69, 10.767], [8.455, 3.114, 7.41], [5.592, 3.574, 5.662], [2.748, 4.724, 12.513], [9.53, 8.482, 6.006], [0.432, 0.506, 7.335], [6.58, 5.996, 5.719], [1.726, 0.815, 5.057], [3.939, 8.077, 9.997], [4.114, 5.325, 6.653], [0.811, 6.047, 8.346], [7.326, 1.817, 5.381], [7.547, 7.845, 11.204], [2.069, -0.094, 14.351], [5.285, 1.996, 11.027], [2.954, 1.082, 15.034], [1.43, 6.865, 7.094], [8.243, 3.213, 10.84], [1.761, 5.754, 5.943], [2.421, 4.03, 13.98], [0.577, 4.417, 10.317], [8.563, 4.352, 5.11], [3.253, 4.942, 15.046], [5.712, 1.647, 7.494], [4.396, 9.68, 7.88], [5.797, 2.002, 5.924], [9.424, 6.072, 14.09], [2.737, 7.598, 7.724], [9.898, 2.016, 5.415], [8.589, 2.515, 21.721], [10.063, 9.514, 23.106], [2.792, 2.461, 14.149], [10.065, 2.514, 23.106], [2.226, 7.764, 22.003], [7.364, 7.675, 16.179], [0.859, 4.262, 23.473], [3.339, 6.014, 21.718], [2.041, 0.62, 19.795], [6.06, 6.016, 21.524], [8.918, 0.766, 23.534], [3.667, 4.264, 23.532], [8.587, 6.018, 21.722], [4.69, 0.699, 19.676], [5.671, 2.488, 19.437], [3.597, 6.884, 14.417], [0.858, 7.765, 23.476], [0.797, 4.266, 14.08], [6.059, 9.515, 21.525], [5.904, 9.524, 19.454], [5.529, 7.266, 14.498], [0.659, 6.194, 19.417], [0.812, 2.514, 21.518], [6.107, 0.764, 23.481], [3.341, 2.515, 21.718], [8.918, 7.767, 23.535], [4.813, 2.513, 23.108], [2.161, 1.328, 16.46], [7.476, 0.766, 22.01], [3.666, 0.765, 23.531], [9.707, 0.316, 19.362], [1.805, 9.431, 17.776], [7.478, 4.265, 22.008], [3.394, 8.159, 15.961], [5.702, 5.991, 19.415], [0.642, 9.589, 19.496], [0.81, 9.513, 21.519], [7.004, 5.832, 17.861], [0.81, 6.015, 21.519], [8.919, 4.267, 23.533], [8.33, 7.456, 17.981], [7.474, 7.766, 22.011], [2.228, 4.263, 22.003], [9.888, 7.577, 16.358], [3.221, 7.788, 18.116], [3.2, 0.637, 18.22], [9.499, 5.604, 18.498], [4.81, 9.514, 23.109], [1.999, 7.771, 19.853], [4.293, 6.108, 17.771], [4.458, 9.531, 17.863], [8.186, 4.124, 18.039], [2.227, 0.765, 22.002], [10.063, 6.015, 23.106], [9.974, 7.982, 19.124], [6.108, 4.264, 23.478], [9.489, 2.573, 17.829], [4.811, 6.013, 23.108], [6.062, 2.514, 21.524], [8.386, 0.812, 18.092], [6.925, 2.431, 17.799], [7.238, 7.71, 19.77], [3.665, 7.764, 23.53], [4.686, 7.788, 19.608], [0.858, 0.765, 23.474], [4.089, 2.431, 17.957], [1.882, 4.582, 19.645], [8.359, 2.398, 14.637], [10.755, 5.753, 15.773], [3.338, 9.515, 21.718], [8.587, 9.516, 21.722], [6.106, 7.764, 23.483], [4.854, 5.888, 11.371], [10.27, 2.347, 15.818], [7.235, 9.543, 17.845], [10.315, 5.584, 12.037], [0.962, 9.064, 15.609], [8.958, 4.546, 16.09], [1.624, 6.422, 17.587], [5.925, 3.597, 14.235], [9.7, 0.349, 16.438], [8.063, 8.034, 14.277], [7.023, 9.848, 14.6], [7.253, 4.166, 19.86], [7.638, 4.475, 14.228], [8.017, 6.557, 12.035], [1.078, 4.027, 16.634], [5.532, 9.0, 15.954], [6.296, 1.389, 14.213], [0.169, 7.671, 11.644], [4.25, 3.244, 11.014], [7.173, 0.785, 19.847], [2.987, 4.315, 17.801], [4.673, 4.278, 19.566], [4.495, 0.632, 15.324]]}, "notes_on_the_results": {"known_limit": "Where our DFT code holds a lanthanide's 4f shell in the core, it uses pslibrary's PAW files with an added f projector. That projector was set by agreement with VASP, so a repeat in VASP isn't wholly independent. "}, "run_times": ["melt and quench of 2 cells with the learned potential PET-MAD, 64 runs (167 atoms): 2,269 to 6,037 s each on 4 vCPUs (AMD EPYC, Intel Xeon).", "r²SCAN relaxation in our DFT code, 127 runs (167 atoms): 453 to 4,989 s each on 16 vCPUs (AMD EPYC, Intel Xeon).", "HSE06 single point in our DFT code, 4 runs (167 atoms): 740 to 1,771 s each on 16 vCPUs (Intel Xeon).", "r²SCAN relaxation in our DFT code, with no result as it passed its time limit: 21,604 s on 16 vCPUs (Intel Xeon)."]}